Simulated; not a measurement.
{"formula": "Fe2B2O5", "space_group": "P-1", "property": "orbital make-up of the electronic states", "method": {"name": "r²SCAN+U (U = 2.5 eV on Fe), with Löwdin's projections of the states", "program": "our DFT code", "known_error": "In our tests on eleven compounds of Cr to Ni, VASP's U, which acts on other orbitals than our DFT code's, gave the d states 1 to 9 points more of the valence edge, in one made the lowest empty state another band's, and moved the d states' centre up by up to 0.4 eV and the anion's p down by up to 0.6 in the five where those were compared, while another choice of orbitals often changes a share by 10 to 60% of itself."}, "notes": ["Our DFT code projects the states on free atoms' orbitals, made orthogonal by Löwdin's method, and our own script averages over energy, so counts and shares are approximate.", "A shell's centre is the mean energy of the middle 80% of its filled states, over all its element's atoms, and its marks are the means around their 10% and 90% points. Its count includes its share of the bonds, so a formally empty shell has one too.", "What a shell has below the lowest energy that is counted, as in the 2s bands of N, O and F, is left out, so its count can be short.", "Energies are from the valence-band top, and states are counted down to −12 eV. A shell may have gaps between its marks, so its centre is a mean and needn't be a level. Weight in a distant band can pull a mark far out, and the centre too.", "The U lowers the filled states of the shell that it acts on and raises the empty ones, so these figures depend on its size.", "The shares of the highest filled and the lowest empty state are means over any states that are degenerate with them. Those within 0.3 eV can differ, since a flatter band nearby can outweigh that state.", "The rest of the states lies in shells that aren't named, such as most elements' outer s, or in no orbital, as between the atoms. At the lowest empty state it is so large that the named shells are a poor description. Most metals' empty p shells aren't projected on, so their neighbours' counts and shares take in part of that weight.", "The remaining notes are on the crystal's structure and ground state.", "In our tests on oxides, the gap in r²SCAN with a U missed measured ones by 0.5 eV on average, and was about as often too wide as too narrow.", "r²SCAN+U can choose the wrong magnetic order, or give one to a crystal that really has none."], "caution": "The crystal's structure or ground state is in some doubt; see the notes after the results.", "structure": {"cell": {"a": 3.265, "b": 6.134, "c": 9.395, "alpha": 104.11, "beta": 90.67, "gamma": 91.83}, "sites": [["Fe", "2i", 0.2373, 0.3636, 0.101], ["Fe", "2i", 0.2652, 0.7908, 0.6373], ["B", "2i", 0.3038, 0.3204, 0.6454], ["B", "2i", 0.3349, 0.8748, 0.1692], ["O", "2i", 0.2139, 0.0866, 0.1792], ["O", "2i", 0.2355, 0.2728, 0.4994], ["O", "2i", 0.2556, 0.5255, 0.7387], ["O", "2i", 0.262, 0.6904, 0.0571], ["O", "2i", 0.4408, 0.1419, 0.7032]], "relaxed_in": "r²SCAN+U (U = 2.5 eV on Fe)", "starting_structure": "a calculated one from the Materials Project"}, "values": {"filled_shells": {"Fe 3d": {"electrons_per_atom": 6.2, "centre_eV": -3.48, "lower_mark_eV": -6.4, "upper_mark_eV": -0.5}, "B 2p": {"electrons_per_atom": 1.1, "centre_eV": -6.82, "lower_mark_eV": -9.5, "upper_mark_eV": -3.9}, "O 2p": {"electrons_per_atom": 5.1, "centre_eV": -5.13, "lower_mark_eV": -8.5, "upper_mark_eV": -2.3}}, "shares_within_0.3_eV_of_the_valence_band_top_percent": {"Fe 3d": 92, "O 2p": 7, "the rest": 1}, "shares_within_0.3_eV_of_the_conduction_band_bottom_percent": {"Fe 3d": 90, "O 2p": 3, "B 2p": 2, "the rest": 6}, "shares_of_the_highest_filled_state_percent": {"Fe 3d": 91, "O 2p": 8, "the rest": 1}, "shares_of_the_lowest_empty_state_percent": {"Fe 3d": 38, "O 2p": 1, "the rest": 61}}, "ground_state": {"method": "r²SCAN+U", "program": "our DFT code", "energy_above_hull_meV_per_atom": 8, "magnetic_order": "antiferromagnetic"}, "notes_on_the_results": {"notes": ["The remaining notes are on the crystal's structure and ground state.", "The lowest calculated mixture of competing phases rests on the fitted energy of Fe, with which that metal's compounds are usually off by 0.1 eV for each of its atoms, and seldom by over 0.3. Alloys and other metal-rich compounds of Fe are left out in r²SCAN+U, and one of them might lower the mixture.", "The electrons with a U may settle in several states, and this is the lowest that a search found in this cell."]}, "run_times": {"this_property": ["Our DFT code, r²SCAN+U single point with density of states (36 atoms, 72 k-points, 510-point k-mesh for the density of states, spin-polarised): 4.6 min on 16 vCPUs (Intel Xeon)."]}}